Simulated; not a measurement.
{"material": "amorphous Ho₀.₅Sr₀.₅O₁.₀₇N₀.₁₂ on GaN", "family": "amorphous insulators on GaN and silicon carbide", "design": {"channel": "GaN", "host": "Sr", "guest": "Ho", "share": 0.5, "nitrogen": 0.1}, "what": "one periodic stack of amorphous Ho₀.₅Sr₀.₅O₁.₀₇N₀.₁₂ and GaN(0001), with two interfaces", "formula": "Ga120Ho24Sr24H18N126O60", "method": "Quenched from the melt with the learned potential PET-MAD, and partly relaxed in r²SCAN (our DFT code) with the channel's inner planes held. The barriers use this stack's line-up, HSE06 edges for the channel, and dielectric-dependent PBE0 edges for the vibrating glass. The channel is two mirrored halves, whose backs are capped with hydrogen and face each other across a gap.", "check_against_measurements": {"summary": "Barriers for holes were compared with 18 photoemission values from three groups, mostly of simple oxides on GaN. A change of insulator within one group's values was 0.63 eV off, against 1.03 eV for predicting no change, but among the metal oxides alone it was hardly better than predicting no change. Barriers for electrons failed the same check (1.6 eV off, no better than no change), and oxynitrides, the interface's own dipole and the other properties are unchecked.", "properties": {"barrier for holes": {"bar": "missed, with an error in a change of 0.63 eV, where 0.5 was allowed and predicting no change gives 1.03", "least_change_taken_as_resolved": "0.65 eV"}}, "failed": {"barrier for electrons": "an error in a change of 1.63 eV, against a bar of 0.50 and 1.60 for predicting no change"}}, "known_limit": "Against 12 measured cases on GaN and SiC, ten of this method's conduction edges were within about 0.8 eV, as often high as low. MgO's was about 3 eV too low, and that of an oxide of Al and Ti 1.5 eV too high. So a change in the barrier for electrons between insulators was no better than predicting none. Where our DFT code holds a lanthanide's 4f shell in the core, it uses pslibrary's PAW files with an added f projector. That projector was set by agreement with VASP, so a repeat in VASP isn't wholly independent.", "caveats": ["The learned potential treated Ho as Y. DFT has Ho with its 4f shell in the core, so the edges leave out any 4f levels.", "By our own rule, a cell is partly crystallised if its cations' strongest Bragg peak is over half a perfect crystal's. Glassy ones have 0.15 to 0.4 of it, and some lie between.", "The hybrid's gaps of these glasses can miss those of real films by about 2 eV either way. Silica's is 9.9 eV against a measured 8.9 (Afanas'ev and Stesmans, 2000), and MgO's barriers on GaN are 2.3 eV for holes and 0.1 for electrons, against a measured 1.2 and 2.8 (Supardan and colleagues, 2019)."], "quench_ps": 13.8, "partly_crystallised": false, "strongest_bragg_peak_of_the_cations": 0.472, "barriers_ev": {"electrons": 1.136, "holes": -0.613}, "r2scan_gap_at_one_k_point_ev": 0.699, "largest_force_left_ev_angstrom": 0.078, "structure_from_learned_potential": {"lattice_angstrom": [[9.567, 5.524, 0.0], [-9.567, 5.524, 0.0], [0.0, 0.0, 51.299]], "sites_fractional": [["Ga", 0.0029, 0.4992, 0.5487], ["Ga", 0.1585, 0.8365, 0.5484], ["Ga", 0.9975, 0.0041, 0.5497], ["Ga", 0.165, 0.3309, 0.5476], ["Ga", 0.3325, 0.6674, 0.5373], ["Ga", 0.337, 0.1669, 0.5491], ["Ga", 0.4979, 0.5025, 0.5476], ["Ga", 0.6698, 0.8337, 0.5478], ["Ga", 0.4863, 0.9863, 0.5493], ["Ga", 0.6645, 0.3319, 0.5375], ["Ga", 0.826, 0.6595, 0.5482], ["Ga", 0.8201, 0.1627, 0.5492], ["N", 0.1643, 0.6698, 0.5346], ["N", 0.3289, 0.998, 0.5352], ["N", 0.1698, 0.1664, 0.5355], ["N", 0.3305, 0.4982, 0.5334], ["N", 0.5028, 0.8333, 0.5336], ["N", 0.4979, 0.336, 0.5341], ["N", 0.6643, 0.6651, 0.5345], ["N", 0.8311, 0.0036, 0.5352], ["N", 0.6527, 0.1571, 0.5344], ["N", 0.8366, 0.4981, 0.534], ["N", 0.9901, 0.8316, 0.5355], ["N", 0.9942, 0.3286, 0.5359], ["Ga", 0.1635, 0.6675, 0.4956], ["Ga", 0.333, 1.0, 0.4971], ["Ga", 0.1667, 0.1656, 0.4973], ["Ga", 0.3329, 0.497, 0.4951], ["Ga", 0.5037, 0.8364, 0.4953], ["Ga", 0.4964, 0.333, 0.4955], ["Ga", 0.6668, 0.6668, 0.4967], ["Ga", 0.8342, 0.0008, 0.4972], ["Ga", 0.6656, 0.1625, 0.4957], ["Ga", 0.8365, 0.503, 0.4955], ["Ga", 0.9984, 0.8341, 0.4973], ["Ga", 0.9989, 0.3322, 0.4973], ["N", 0.0, 0.5, 0.4838], ["N", 0.1667, 0.8333, 0.4838], ["N", 0.0, 0.0, 0.4838], ["N", 0.1667, 0.3333, 0.4838], ["N", 0.3333, 0.6667, 0.4838], ["N", 0.3333, 0.1667, 0.4838], ["N", 0.5, 0.5, 0.4838], ["N", 0.6667, 0.8333, 0.4838], ["N", 0.5, 0.0, 0.4838], ["N", 0.6667, 0.3333, 0.4838], ["N", 0.8333, 0.6667, 0.4838], ["N", 0.8333, 0.1667, 0.4838], ["Ga", 0.0, 0.5, 0.4457], ["Ga", 0.1667, 0.8333, 0.4457], ["Ga", 0.0, 0.0, 0.4457], ["Ga", 0.1667, 0.3333, 0.4457], ["Ga", 0.3333, 0.6667, 0.4457], ["Ga", 0.3333, 0.1667, 0.4457], ["Ga", 0.5, 0.5, 0.4457], ["Ga", 0.6667, 0.8333, 0.4457], ["Ga", 0.5, 0.0, 0.4457], ["Ga", 0.6667, 0.3333, 0.4457], ["Ga", 0.8333, 0.6667, 0.4457], ["Ga", 0.8333, 0.1667, 0.4457], ["N", 0.1667, 0.6667, 0.4332], ["N", 0.3333, 1.0, 0.4332], ["N", 0.1667, 0.1667, 0.4332], ["N", 0.3333, 0.5, 0.4332], ["N", 0.5, 0.8333, 0.4332], ["N", 0.5, 0.3333, 0.4332], ["N", 0.6667, 0.6667, 0.4332], ["N", 0.8333, 1.0, 0.4332], ["N", 0.6667, 0.1667, 0.4332], ["N", 0.8333, 0.5, 0.4332], ["N", 0.0, 0.8333, 0.4332], ["N", 1.0, 0.3333, 0.4332], ["Ga", 0.1667, 0.6667, 0.3951], ["Ga", 0.3333, 1.0, 0.3951], ["Ga", 0.1667, 0.1667, 0.3951], ["Ga", 0.3333, 0.5, 0.3951], ["Ga", 0.5, 0.8333, 0.3951], ["Ga", 0.5, 0.3333, 0.3951], ["Ga", 0.6667, 0.6667, 0.3951], ["Ga", 0.8333, 1.0, 0.3951], ["Ga", 0.6667, 0.1667, 0.3951], ["Ga", 0.8333, 0.5, 0.3951], ["Ga", 0.0, 0.8333, 0.3951], ["Ga", 1.0, 0.3333, 0.3951], ["N", 0.0, 0.5, 0.3826], ["N", 0.1667, 0.8333, 0.3826], ["N", 0.0, 0.0, 0.3826], ["N", 0.1667, 0.3333, 0.3826], ["N", 0.3333, 0.6667, 0.3826], ["N", 0.3333, 0.1667, 0.3826], ["N", 0.5, 0.5, 0.3826], ["N", 0.6667, 0.8333, 0.3826], ["N", 0.5, 0.0, 0.3826], ["N", 0.6667, 0.3333, 0.3826], ["N", 0.8333, 0.6667, 0.3826], ["N", 0.8333, 0.1667, 0.3826], ["Ga", 0.0, 0.5, 0.3444], ["Ga", 0.1667, 0.8333, 0.3444], ["Ga", 0.0, 0.0, 0.3444], ["Ga", 0.1667, 0.3333, 0.3444], ["Ga", 0.3333, 0.6667, 0.3444], ["Ga", 0.3333, 0.1667, 0.3444], ["Ga", 0.5, 0.5, 0.3444], ["Ga", 0.6667, 0.8333, 0.3444], ["Ga", 0.5, 0.0, 0.3444], ["Ga", 0.6667, 0.3333, 0.3444], ["Ga", 0.8333, 0.6667, 0.3444], ["Ga", 0.8333, 0.1667, 0.3444], ["N", 0.1667, 0.6667, 0.332], ["N", 0.3333, 1.0, 0.332], ["N", 0.1667, 0.1667, 0.332], ["N", 0.3333, 0.5, 0.332], ["N", 0.5, 0.8333, 0.332], ["N", 0.5, 0.3333, 0.332], ["N", 0.6667, 0.6667, 0.332], ["N", 0.8333, 1.0, 0.332], ["N", 0.6667, 0.1667, 0.332], ["N", 0.8333, 0.5, 0.332], ["N", 0.0, 0.8333, 0.332], ["N", 1.0, 0.3333, 0.332], ["H", 0.3333, 1.0, 0.3121], ["H", 0.1667, 0.1667, 0.3121], ["H", 0.3333, 0.5, 0.3121], ["H", 0.5, 0.8333, 0.3121], ["H", 0.6667, 0.6667, 0.3121], ["H", 0.6667, 0.1667, 0.3121], ["H", 0.8333, 0.5, 0.3121], ["H", 0.0, 0.8333, 0.3121], ["H", 1.0, 0.3333, 0.3121], ["Ga", 0.0008, 0.5059, 0.9975], ["Ga", 0.17, 0.8458, 0.9997], ["Ga", 0.0002, 0.9981, 0.0087], ["Ga", 0.1682, 0.3237, 0.9959], ["Ga", 0.3353, 0.6657, 0.9998], ["Ga", 0.3346, 0.167, 0.013], ["Ga", 0.507, 0.4906, 0.9964], ["Ga", 0.6653, 0.8332, 0.999], ["Ga", 0.5063, 0.0171, 0.9989], ["Ga", 0.6574, 0.3563, 0.9981], ["Ga", 0.8344, 0.6756, 0.997], ["Ga", 0.8347, 0.1811, 0.998], ["N", 0.169, 0.6738, 0.0111], ["N", 0.3378, 0.0011, 0.0147], ["N", 0.1657, 0.166, 0.0149], ["N", 0.3378, 0.4959, 0.0102], ["N", 0.5019, 0.8423, 0.0111], ["N", 0.4961, 0.3348, 0.0166], ["N", 0.6653, 0.6672, 0.0115], ["N", 0.8341, 0.0064, 0.0113], ["N", 0.6701, 0.185, 0.0113], ["N", 0.8359, 0.5095, 0.0108], ["N", 0.9987, 0.8316, 0.0142], ["N", 0.0069, 0.3402, 0.011], ["Ga", 0.1665, 0.6663, 0.0496], ["Ga", 0.3341, 0.9957, 0.0524], ["Ga", 0.165, 0.169, 0.0532], ["Ga", 0.3348, 0.4987, 0.049], ["Ga", 0.4999, 0.8341, 0.0498], ["Ga", 0.5044, 0.338, 0.0533], ["Ga", 0.6666, 0.6663, 0.0495], ["Ga", 0.8299, 0.0007, 0.0508], ["Ga", 0.6673, 0.1699, 0.0496], ["Ga", 0.8345, 0.5014, 0.0493], ["Ga", 0.9991, 0.8296, 0.0518], ["Ga", 0.0013, 0.335, 0.0492], ["N", 0.0, 0.5, 0.0631], ["N", 0.1667, 0.8333, 0.0631], ["N", 0.0, 0.0, 0.0631], ["N", 0.1667, 0.3333, 0.0631], ["N", 0.3333, 0.6667, 0.0631], ["N", 0.3333, 0.1667, 0.0631], ["N", 0.5, 0.5, 0.0631], ["N", 0.6667, 0.8333, 0.0631], ["N", 0.5, 0.0, 0.0631], ["N", 0.6667, 0.3333, 0.0631], ["N", 0.8333, 0.6667, 0.0631], ["N", 0.8333, 0.1667, 0.0631], ["Ga", 0.0, 0.5, 0.1013], ["Ga", 0.1667, 0.8333, 0.1013], ["Ga", 0.0, 0.0, 0.1013], ["Ga", 0.1667, 0.3333, 0.1013], ["Ga", 0.3333, 0.6667, 0.1013], ["Ga", 0.3333, 0.1667, 0.1013], ["Ga", 0.5, 0.5, 0.1013], ["Ga", 0.6667, 0.8333, 0.1013], ["Ga", 0.5, 0.0, 0.1013], ["Ga", 0.6667, 0.3333, 0.1013], ["Ga", 0.8333, 0.6667, 0.1013], ["Ga", 0.8333, 0.1667, 0.1013], ["N", 0.1667, 0.6667, 0.1137], ["N", 0.3333, 1.0, 0.1137], ["N", 0.1667, 0.1667, 0.1137], ["N", 0.3333, 0.5, 0.1137], ["N", 0.5, 0.8333, 0.1137], ["N", 0.5, 0.3333, 0.1137], ["N", 0.6667, 0.6667, 0.1137], ["N", 0.8333, 1.0, 0.1137], ["N", 0.6667, 0.1667, 0.1137], ["N", 0.8333, 0.5, 0.1137], ["N", 0.0, 0.8333, 0.1137], ["N", 1.0, 0.3333, 0.1137], ["Ga", 0.1667, 0.6667, 0.1519], ["Ga", 0.3333, 1.0, 0.1519], ["Ga", 0.1667, 0.1667, 0.1519], ["Ga", 0.3333, 0.5, 0.1519], ["Ga", 0.5, 0.8333, 0.1519], ["Ga", 0.5, 0.3333, 0.1519], ["Ga", 0.6667, 0.6667, 0.1519], ["Ga", 0.8333, 1.0, 0.1519], ["Ga", 0.6667, 0.1667, 0.1519], ["Ga", 0.8333, 0.5, 0.1519], ["Ga", 0.0, 0.8333, 0.1519], ["Ga", 1.0, 0.3333, 0.1519], ["N", 0.0, 0.5, 0.1644], ["N", 0.1667, 0.8333, 0.1644], ["N", 0.0, 0.0, 0.1644], ["N", 0.1667, 0.3333, 0.1644], ["N", 0.3333, 0.6667, 0.1644], ["N", 0.3333, 0.1667, 0.1644], ["N", 0.5, 0.5, 0.1644], ["N", 0.6667, 0.8333, 0.1644], ["N", 0.5, 0.0, 0.1644], ["N", 0.6667, 0.3333, 0.1644], ["N", 0.8333, 0.6667, 0.1644], ["N", 0.8333, 0.1667, 0.1644], ["Ga", 0.0, 0.5, 0.2025], ["Ga", 0.1667, 0.8333, 0.2025], ["Ga", 0.0, 0.0, 0.2025], ["Ga", 0.1667, 0.3333, 0.2025], ["Ga", 0.3333, 0.6667, 0.2025], ["Ga", 0.3333, 0.1667, 0.2025], ["Ga", 0.5, 0.5, 0.2025], ["Ga", 0.6667, 0.8333, 0.2025], ["Ga", 0.5, 0.0, 0.2025], ["Ga", 0.6667, 0.3333, 0.2025], ["Ga", 0.8333, 0.6667, 0.2025], ["Ga", 0.8333, 0.1667, 0.2025], ["N", 0.1667, 0.6667, 0.215], ["N", 0.3333, 1.0, 0.215], ["N", 0.1667, 0.1667, 0.215], ["N", 0.3333, 0.5, 0.215], ["N", 0.5, 0.8333, 0.215], ["N", 0.5, 0.3333, 0.215], ["N", 0.6667, 0.6667, 0.215], ["N", 0.8333, 1.0, 0.215], ["N", 0.6667, 0.1667, 0.215], ["N", 0.8333, 0.5, 0.215], ["N", 0.0, 0.8333, 0.215], ["N", 1.0, 0.3333, 0.215], ["H", 0.3333, 1.0, 0.2349], ["H", 0.1667, 0.1667, 0.2349], ["H", 0.3333, 0.5, 0.2349], ["H", 0.5, 0.8333, 0.2349], ["H", 0.6667, 0.6667, 0.2349], ["H", 0.6667, 0.1667, 0.2349], ["H", 0.8333, 0.5, 0.2349], ["H", 0.0, 0.8333, 0.2349], ["H", 1.0, 0.3333, 0.2349], ["O", 0.7689, 0.1708, 0.5835], ["N", 0.9546, 0.8438, 0.7599], ["O", 0.7943, 0.6057, 0.5827], ["O", 0.6708, 0.8316, 0.5833], ["O", 0.9109, 0.7678, 0.8477], ["O", 0.6048, 0.1163, 0.9033], ["Sr", 0.6559, 0.3095, 0.6023], ["Ho", 0.6823, 0.6685, 0.9374], ["O", 0.1905, 0.7533, 0.6297], ["Ho", 0.6365, 0.9736, 0.6113], ["O", 0.8651, 0.754, 0.631], ["N", 0.5881, 0.4276, 0.9673], ["Ho", 0.271, 0.1336, 0.8288], ["O", 0.066, 0.3294, 0.8101], ["N", 0.1615, 0.2726, 0.9604], ["N", 0.3799, 0.4161, 0.6946], ["O", 0.9997, 0.6354, 0.8003], ["Ho", 0.1657, 0.4668, 0.9456], ["O", 0.7648, 0.4653, 0.7528], ["Sr", 0.2342, 0.5091, 0.7176], ["Sr", 0.8772, 0.0176, 0.7583], ["O", 0.1948, 0.8125, 0.7416], ["O", 0.6688, 0.3216, 0.6902], ["Ho", 0.698, 0.9956, 0.8887], ["Sr", 0.8942, 0.3936, 0.7881], ["Ho", 0.9243, 0.7904, 0.8039], ["O", 0.667, 0.8337, 0.9632], ["Sr", 0.5839, 0.4256, 0.7891], ["O", 0.2387, 0.4569, 0.6347], ["O", 0.115, 0.1409, 0.8533], ["Ho", 0.192, 0.3523, 0.7747], ["O", 0.3135, 0.8187, 0.9182], ["O", 0.8684, 0.4486, 0.6357], ["Sr", 0.7675, 0.2147, 0.6619], ["O", 0.6564, 0.258, 0.8086], ["Sr", 0.5892, 0.78, 0.8142], ["O", 0.4469, 0.9218, 0.5835], ["O", 0.9076, 0.046, 0.9039], ["O", 0.4848, 0.5007, 0.583], ["Sr", 0.3055, 0.6512, 0.6023], ["Sr", 0.0172, 0.6145, 0.8489], ["Ho", 0.197, 0.0141, 0.7584], ["O", 0.5287, 0.7408, 0.6302], ["Sr", 0.3173, 0.1504, 0.9528], ["O", 0.0065, 0.5157, 0.9611], ["Sr", 0.0611, 0.7324, 0.9384], ["O", 0.7576, 0.4452, 0.8592], ["Ho", 0.7037, 0.6062, 0.8587], ["O", 0.4345, 0.1689, 0.7619], ["O", 0.8252, 0.1768, 0.9627], ["O", 0.5819, 0.7953, 0.913], ["O", 0.6976, 0.6345, 0.8131], ["O", 0.196, 0.8471, 0.8673], ["Ho", 0.9818, 0.9851, 0.623], ["Ho", 0.3032, 0.4841, 0.8282], ["O", 0.1896, 0.3598, 0.5825], ["Sr", 0.0102, 0.9069, 0.8835], ["Ho", 0.6532, 0.6594, 0.6082], ["O", 0.4255, 0.1119, 0.8515], ["Ho", 0.3201, 0.9822, 0.6111], ["O", 0.8501, 0.0761, 0.6338], ["Sr", 0.7809, 0.556, 0.668], ["O", 0.7965, 0.6856, 0.9029], ["O", 0.0115, 0.3375, 0.6921], ["O", 0.5128, 0.9026, 0.8607], ["O", 0.5237, 0.4581, 0.6362], ["Ho", 0.3662, 0.9979, 0.8931], ["O", 0.842, 0.9587, 0.8055], ["Sr", 0.6992, 0.2632, 0.9417], ["O", 0.028, 0.5183, 0.584], ["Sr", 0.1474, 0.2355, 0.8975], ["O", 0.3857, 0.1848, 0.5844], ["O", 0.2959, 0.6892, 0.6881], ["O", 0.1392, 0.8429, 0.5836], ["Sr", 0.3697, 0.6742, 0.8847], ["N", 0.1342, 0.1777, 0.748], ["O", 0.502, 0.0479, 0.9635], ["Ho", 0.4173, 0.5587, 0.6602], ["O", 0.2432, 0.0817, 0.9099], ["O", 0.8006, 0.1504, 0.8554], ["O", 0.8615, 0.7303, 0.9623], ["O", 0.3385, 0.6562, 0.9638], ["O", 0.216, 0.1113, 0.632], ["Sr", 0.4995, 0.3081, 0.7225], ["O", 0.3325, 0.3183, 0.807], ["Ho", 0.3251, 0.3254, 0.608], ["Sr", 0.9117, 0.034, 0.9497], ["Sr", 0.9872, 0.3025, 0.6067], ["O", 0.188, 0.961, 0.8028], ["O", 0.9938, 0.6702, 0.6981], ["Sr", 0.849, 0.3352, 0.7243], ["O", 0.2522, 0.6495, 0.8366], ["Ho", 0.2209, 0.8349, 0.6995], ["O", 0.3666, 0.5706, 0.7896], ["O", 0.4838, 0.5794, 0.8539], ["Sr", 0.435, 0.2146, 0.6634], ["O", 0.0002, 0.0395, 0.5842], ["N", 0.5418, 0.1041, 0.6314], ["Ho", 0.5672, 0.0997, 0.7782], ["O", 0.2884, 0.0612, 0.7002], ["O", 0.1888, 0.4628, 0.9053], ["O", 0.4595, 0.8996, 0.7978], ["O", 0.1715, 0.9155, 0.9677], ["Ho", 0.9528, 0.67, 0.7423], ["Sr", 0.2313, 0.6953, 0.7813], ["Ho", 0.9861, 0.6618, 0.608], ["O", 0.7589, 0.1578, 0.7582], ["Ho", 0.4817, 0.8537, 0.9446], ["O", 0.0894, 0.4679, 0.7565], ["Sr", 0.1487, 0.1952, 0.6983], ["Ho", 0.3487, 0.8802, 0.8354], ["Sr", 0.0948, 0.5418, 0.6614], ["Ho", 0.9452, 0.1349, 0.8307], ["Ho", 0.6559, 0.2292, 0.8509]]}, "structure_after_r2scan": {"lattice_angstrom": [[9.567, 5.524, 0.0], [-9.567, 5.524, 0.0], [0.0, 0.0, 51.299]], "sites_fractional": [["Ga", 0.0052, 0.4965, 0.5484], ["Ga", 0.161, 0.8355, 0.5487], ["Ga", 0.9999, 0.0017, 0.5495], ["Ga", 0.1685, 0.3281, 0.5477], ["Ga", 0.3337, 0.6676, 0.5379], ["Ga", 0.3409, 0.1644, 0.549], ["Ga", 0.5005, 0.502, 0.548], ["Ga", 0.672, 0.8308, 0.5479], ["Ga", 0.4904, 0.9851, 0.5494], ["Ga", 0.6659, 0.3311, 0.5388], ["Ga", 0.8302, 0.6574, 0.5482], ["Ga", 0.8237, 0.1605, 0.5493], ["N", 0.1654, 0.6689, 0.5343], ["N", 0.332, 0.9956, 0.5351], ["N", 0.1729, 0.1638, 0.5353], ["N", 0.3327, 0.4983, 0.5337], ["N", 0.5054, 0.8316, 0.5335], ["N", 0.4999, 0.3356, 0.534], ["N", 0.6676, 0.6631, 0.5345], ["N", 0.8328, 0.0011, 0.5351], ["N", 0.6561, 0.1571, 0.5347], ["N", 0.8386, 0.4955, 0.5338], ["N", 0.9929, 0.8301, 0.5354], ["N", 0.9976, 0.3261, 0.5357], ["Ga", 0.1638, 0.6676, 0.4958], ["Ga", 0.3331, 0.9996, 0.4973], ["Ga", 0.1671, 0.1652, 0.4974], ["Ga", 0.3331, 0.4971, 0.4956], ["Ga", 0.5039, 0.8361, 0.4956], ["Ga", 0.4972, 0.3333, 0.4958], ["Ga", 0.6672, 0.6667, 0.4969], ["Ga", 0.8342, 0.0005, 0.4973], ["Ga", 0.6656, 0.1628, 0.4961], ["Ga", 0.8362, 0.5022, 0.4957], ["Ga", 0.9987, 0.8338, 0.4974], ["Ga", 0.9994, 0.3317, 0.4975], ["N", 0.0, 0.5, 0.4838], ["N", 0.1667, 0.8333, 0.4838], ["N", 0.0, 0.0, 0.4838], ["N", 0.1667, 0.3333, 0.4838], ["N", 0.3333, 0.6667, 0.4838], ["N", 0.3333, 0.1667, 0.4838], ["N", 0.5, 0.5, 0.4838], ["N", 0.6667, 0.8333, 0.4838], ["N", 0.5, 0.0, 0.4838], ["N", 0.6667, 0.3333, 0.4838], ["N", 0.8333, 0.6667, 0.4838], ["N", 0.8333, 0.1667, 0.4838], ["Ga", 0.0, 0.5, 0.4457], ["Ga", 0.1667, 0.8333, 0.4457], ["Ga", 0.0, 0.0, 0.4457], ["Ga", 0.1667, 0.3333, 0.4457], ["Ga", 0.3333, 0.6667, 0.4457], ["Ga", 0.3333, 0.1667, 0.4457], ["Ga", 0.5, 0.5, 0.4457], ["Ga", 0.6667, 0.8333, 0.4457], ["Ga", 0.5, 0.0, 0.4457], ["Ga", 0.6667, 0.3333, 0.4457], ["Ga", 0.8333, 0.6667, 0.4457], ["Ga", 0.8333, 0.1667, 0.4457], ["N", 0.1667, 0.6667, 0.4332], ["N", 0.3333, 1.0, 0.4332], ["N", 0.1667, 0.1667, 0.4332], ["N", 0.3333, 0.5, 0.4332], ["N", 0.5, 0.8333, 0.4332], ["N", 0.5, 0.3333, 0.4332], ["N", 0.6667, 0.6667, 0.4332], ["N", 0.8333, 1.0, 0.4332], ["N", 0.6667, 0.1667, 0.4332], ["N", 0.8333, 0.5, 0.4332], ["N", 0.0, 0.8333, 0.4332], ["N", 1.0, 0.3333, 0.4332], ["Ga", 0.1667, 0.6667, 0.3951], ["Ga", 0.3333, 1.0, 0.3951], ["Ga", 0.1667, 0.1667, 0.3951], ["Ga", 0.3333, 0.5, 0.3951], ["Ga", 0.5, 0.8333, 0.3951], ["Ga", 0.5, 0.3333, 0.3951], ["Ga", 0.6667, 0.6667, 0.3951], ["Ga", 0.8333, 1.0, 0.3951], ["Ga", 0.6667, 0.1667, 0.3951], ["Ga", 0.8333, 0.5, 0.3951], ["Ga", 0.0, 0.8333, 0.3951], ["Ga", 1.0, 0.3333, 0.3951], ["N", 0.0, 0.5, 0.3826], ["N", 0.1667, 0.8333, 0.3826], ["N", 0.0, 0.0, 0.3826], ["N", 0.1667, 0.3333, 0.3826], ["N", 0.3333, 0.6667, 0.3826], ["N", 0.3333, 0.1667, 0.3826], ["N", 0.5, 0.5, 0.3826], ["N", 0.6667, 0.8333, 0.3826], ["N", 0.5, 0.0, 0.3826], ["N", 0.6667, 0.3333, 0.3826], ["N", 0.8333, 0.6667, 0.3826], ["N", 0.8333, 0.1667, 0.3826], ["Ga", 0.0, 0.5, 0.3444], ["Ga", 0.1667, 0.8333, 0.3444], ["Ga", 0.0, 0.0, 0.3444], ["Ga", 0.1667, 0.3333, 0.3444], ["Ga", 0.3333, 0.6667, 0.3444], ["Ga", 0.3333, 0.1667, 0.3444], ["Ga", 0.5, 0.5, 0.3444], ["Ga", 0.6667, 0.8333, 0.3444], ["Ga", 0.5, 0.0, 0.3444], ["Ga", 0.6667, 0.3333, 0.3444], ["Ga", 0.8333, 0.6667, 0.3444], ["Ga", 0.8333, 0.1667, 0.3444], ["N", 0.1667, 0.6667, 0.332], ["N", 0.3333, 1.0, 0.332], ["N", 0.1667, 0.1667, 0.332], ["N", 0.3333, 0.5, 0.332], ["N", 0.5, 0.8333, 0.332], ["N", 0.5, 0.3333, 0.332], ["N", 0.6667, 0.6667, 0.332], ["N", 0.8333, 1.0, 0.332], ["N", 0.6667, 0.1667, 0.332], ["N", 0.8333, 0.5, 0.332], ["N", 0.0, 0.8333, 0.332], ["N", 1.0, 0.3333, 0.332], ["H", 0.3333, 1.0, 0.3121], ["H", 0.1667, 0.1667, 0.3121], ["H", 0.3333, 0.5, 0.3121], ["H", 0.5, 0.8333, 0.3121], ["H", 0.6667, 0.6667, 0.3121], ["H", 0.6667, 0.1667, 0.3121], ["H", 0.8333, 0.5, 0.3121], ["H", 0.0, 0.8333, 0.3121], ["H", 1.0, 0.3333, 0.3121], ["Ga", 0.0003, 0.5037, 0.9974], ["Ga", 0.1688, 0.8434, 0.9997], ["Ga", 0.0002, 0.9973, 0.0082], ["Ga", 0.1674, 0.3224, 0.9956], ["Ga", 0.3351, 0.6652, 0.9991], ["Ga", 0.3341, 0.1663, 0.012], ["Ga", 0.5059, 0.4899, 0.9962], ["Ga", 0.6626, 0.8314, 0.9983], ["Ga", 0.5046, 0.0138, 0.9991], ["Ga", 0.6568, 0.3561, 0.9976], ["Ga", 0.8326, 0.6751, 0.9962], ["Ga", 0.8342, 0.1788, 0.9982], ["N", 0.1685, 0.6721, 0.011], ["N", 0.3363, 0.0002, 0.0146], ["N", 0.1654, 0.1654, 0.0148], ["N", 0.3368, 0.4956, 0.0101], ["N", 0.5006, 0.8403, 0.0112], ["N", 0.4956, 0.334, 0.0163], ["N", 0.6647, 0.6667, 0.0113], ["N", 0.8329, 0.0038, 0.0113], ["N", 0.6691, 0.1834, 0.0112], ["N", 0.8354, 0.5091, 0.0104], ["N", 0.9973, 0.8301, 0.0139], ["N", 0.0061, 0.3388, 0.0111], ["Ga", 0.1666, 0.6661, 0.0494], ["Ga", 0.334, 0.996, 0.0522], ["Ga", 0.1651, 0.169, 0.0529], ["Ga", 0.3347, 0.4988, 0.0487], ["Ga", 0.4996, 0.8337, 0.0496], ["Ga", 0.5039, 0.3375, 0.053], ["Ga", 0.6665, 0.6662, 0.0493], ["Ga", 0.8297, 0.0004, 0.0505], ["Ga", 0.6671, 0.1702, 0.0494], ["Ga", 0.8343, 0.5016, 0.049], ["Ga", 0.9988, 0.8294, 0.0514], ["Ga", 0.0014, 0.335, 0.0491], ["N", 0.0, 0.5, 0.0631], ["N", 0.1667, 0.8333, 0.0631], ["N", 0.0, 0.0, 0.0631], ["N", 0.1667, 0.3333, 0.0631], ["N", 0.3333, 0.6667, 0.0631], ["N", 0.3333, 0.1667, 0.0631], ["N", 0.5, 0.5, 0.0631], ["N", 0.6667, 0.8333, 0.0631], ["N", 0.5, 0.0, 0.0631], ["N", 0.6667, 0.3333, 0.0631], ["N", 0.8333, 0.6667, 0.0631], ["N", 0.8333, 0.1667, 0.0631], ["Ga", 0.0, 0.5, 0.1013], ["Ga", 0.1667, 0.8333, 0.1013], ["Ga", 0.0, 0.0, 0.1013], ["Ga", 0.1667, 0.3333, 0.1013], ["Ga", 0.3333, 0.6667, 0.1013], ["Ga", 0.3333, 0.1667, 0.1013], ["Ga", 0.5, 0.5, 0.1013], ["Ga", 0.6667, 0.8333, 0.1013], ["Ga", 0.5, 0.0, 0.1013], ["Ga", 0.6667, 0.3333, 0.1013], ["Ga", 0.8333, 0.6667, 0.1013], ["Ga", 0.8333, 0.1667, 0.1013], ["N", 0.1667, 0.6667, 0.1137], ["N", 0.3333, 1.0, 0.1137], ["N", 0.1667, 0.1667, 0.1137], ["N", 0.3333, 0.5, 0.1137], ["N", 0.5, 0.8333, 0.1137], ["N", 0.5, 0.3333, 0.1137], ["N", 0.6667, 0.6667, 0.1137], ["N", 0.8333, 1.0, 0.1137], ["N", 0.6667, 0.1667, 0.1137], ["N", 0.8333, 0.5, 0.1137], ["N", 0.0, 0.8333, 0.1137], ["N", 1.0, 0.3333, 0.1137], ["Ga", 0.1667, 0.6667, 0.1519], ["Ga", 0.3333, 1.0, 0.1519], ["Ga", 0.1667, 0.1667, 0.1519], ["Ga", 0.3333, 0.5, 0.1519], ["Ga", 0.5, 0.8333, 0.1519], ["Ga", 0.5, 0.3333, 0.1519], ["Ga", 0.6667, 0.6667, 0.1519], ["Ga", 0.8333, 1.0, 0.1519], ["Ga", 0.6667, 0.1667, 0.1519], ["Ga", 0.8333, 0.5, 0.1519], ["Ga", 0.0, 0.8333, 0.1519], ["Ga", 1.0, 0.3333, 0.1519], ["N", 0.0, 0.5, 0.1644], ["N", 0.1667, 0.8333, 0.1644], ["N", 0.0, 0.0, 0.1644], ["N", 0.1667, 0.3333, 0.1644], ["N", 0.3333, 0.6667, 0.1644], ["N", 0.3333, 0.1667, 0.1644], ["N", 0.5, 0.5, 0.1644], ["N", 0.6667, 0.8333, 0.1644], ["N", 0.5, 0.0, 0.1644], ["N", 0.6667, 0.3333, 0.1644], ["N", 0.8333, 0.6667, 0.1644], ["N", 0.8333, 0.1667, 0.1644], ["Ga", 0.0, 0.5, 0.2025], ["Ga", 0.1667, 0.8333, 0.2025], ["Ga", 0.0, 0.0, 0.2025], ["Ga", 0.1667, 0.3333, 0.2025], ["Ga", 0.3333, 0.6667, 0.2025], ["Ga", 0.3333, 0.1667, 0.2025], ["Ga", 0.5, 0.5, 0.2025], ["Ga", 0.6667, 0.8333, 0.2025], ["Ga", 0.5, 0.0, 0.2025], ["Ga", 0.6667, 0.3333, 0.2025], ["Ga", 0.8333, 0.6667, 0.2025], ["Ga", 0.8333, 0.1667, 0.2025], ["N", 0.1667, 0.6667, 0.215], ["N", 0.3333, 1.0, 0.215], ["N", 0.1667, 0.1667, 0.215], ["N", 0.3333, 0.5, 0.215], ["N", 0.5, 0.8333, 0.215], ["N", 0.5, 0.3333, 0.215], ["N", 0.6667, 0.6667, 0.215], ["N", 0.8333, 1.0, 0.215], ["N", 0.6667, 0.1667, 0.215], ["N", 0.8333, 0.5, 0.215], ["N", 0.0, 0.8333, 0.215], ["N", 1.0, 0.3333, 0.215], ["H", 0.3333, 1.0, 0.2349], ["H", 0.1667, 0.1667, 0.2349], ["H", 0.3333, 0.5, 0.2349], ["H", 0.5, 0.8333, 0.2349], ["H", 0.6667, 0.6667, 0.2349], ["H", 0.6667, 0.1667, 0.2349], ["H", 0.8333, 0.5, 0.2349], ["H", 0.0, 0.8333, 0.2349], ["H", 1.0, 0.3333, 0.2349], ["O", 0.777, 0.1647, 0.5837], ["N", 0.9483, 0.837, 0.7619], ["O", 0.8057, 0.6014, 0.5824], ["O", 0.6713, 0.8214, 0.5832], ["O", 0.9004, 0.7466, 0.8479], ["O", 0.5819, 0.0637, 0.9101], ["Sr", 0.6671, 0.3072, 0.6047], ["Ho", 0.6724, 0.6608, 0.9369], ["O", 0.2086, 0.7432, 0.6271], ["Ho", 0.6514, 0.972, 0.6115], ["O", 0.8825, 0.7513, 0.6298], ["N", 0.587, 0.429, 0.9671], ["Ho", 0.2571, 0.1183, 0.8315], ["O", 0.0545, 0.3149, 0.8108], ["N", 0.1626, 0.2724, 0.9602], ["N", 0.3943, 0.4022, 0.694], ["O", 0.9848, 0.6237, 0.7953], ["Ho", 0.1672, 0.4665, 0.9453], ["O", 0.7506, 0.4493, 0.7525], ["Sr", 0.2431, 0.4918, 0.7172], ["Sr", 0.8759, 0.0095, 0.7585], ["O", 0.1899, 0.8076, 0.7456], ["O", 0.6819, 0.3112, 0.6896], ["Ho", 0.6837, 0.9738, 0.889], ["Sr", 0.885, 0.3752, 0.7867], ["Ho", 0.9111, 0.7808, 0.8045], ["O", 0.6599, 0.8305, 0.9626], ["Sr", 0.5712, 0.4062, 0.7899], ["O", 0.2627, 0.4468, 0.6343], ["O", 0.0951, 0.1192, 0.8545], ["Ho", 0.1848, 0.337, 0.7759], ["O", 0.2989, 0.7987, 0.9179], ["O", 0.8918, 0.4486, 0.6358], ["Sr", 0.79, 0.2068, 0.663], ["O", 0.6499, 0.2375, 0.807], ["Sr", 0.5805, 0.7637, 0.8131], ["O", 0.4557, 0.9162, 0.5832], ["O", 0.8934, 0.0264, 0.9045], ["O", 0.4907, 0.5034, 0.5834], ["Sr", 0.3354, 0.6432, 0.6025], ["Sr", 0.0076, 0.6018, 0.8463], ["Ho", 0.1923, 0.0024, 0.762], ["O", 0.5482, 0.7293, 0.6314], ["Sr", 0.3141, 0.1409, 0.9517], ["O", 0.0073, 0.5114, 0.9612], ["Sr", 0.0593, 0.7268, 0.9382], ["O", 0.7445, 0.4264, 0.8567], ["Ho", 0.6932, 0.5892, 0.858], ["O", 0.4306, 0.1547, 0.7617], ["O", 0.8234, 0.1707, 0.9631], ["O", 0.5696, 0.7757, 0.9126], ["O", 0.6909, 0.6203, 0.8131], ["O", 0.1864, 0.8326, 0.8665], ["Ho", 0.9965, 0.9795, 0.6222], ["Ho", 0.2954, 0.472, 0.8279], ["O", 0.1988, 0.3487, 0.5825], ["Sr", 0.997, 0.8882, 0.8835], ["Ho", 0.6696, 0.6561, 0.6078], ["O", 0.4192, 0.1038, 0.8524], ["Ho", 0.3314, 0.9716, 0.6108], ["O", 0.8626, 0.0682, 0.6326], ["Sr", 0.7999, 0.5464, 0.6696], ["O", 0.7752, 0.6667, 0.9017], ["O", 0.0192, 0.3303, 0.6906], ["O", 0.4938, 0.8963, 0.8625], ["O", 0.5415, 0.4435, 0.6341], ["Ho", 0.3554, 0.9757, 0.8923], ["O", 0.8358, 0.9473, 0.8068], ["Sr", 0.6925, 0.2477, 0.9419], ["O", 0.0349, 0.5118, 0.5832], ["Sr", 0.1318, 0.2175, 0.8984], ["O", 0.3993, 0.1816, 0.5835], ["O", 0.2858, 0.6837, 0.6924], ["O", 0.1433, 0.8431, 0.5838], ["Sr", 0.3592, 0.66, 0.8843], ["N", 0.1333, 0.1655, 0.7494], ["O", 0.4947, 0.0415, 0.9641], ["Ho", 0.4435, 0.5348, 0.6586], ["O", 0.2329, 0.0622, 0.9093], ["O", 0.785, 0.132, 0.8564], ["O", 0.8567, 0.7315, 0.9615], ["O", 0.3383, 0.6558, 0.9633], ["O", 0.2283, 0.1019, 0.6297], ["Sr", 0.525, 0.3124, 0.7239], ["O", 0.3169, 0.2986, 0.809], ["Ho", 0.3368, 0.3149, 0.6075], ["Sr", 0.9048, 0.0225, 0.9501], ["Sr", 0.9975, 0.2976, 0.6066], ["O", 0.1864, 0.9482, 0.8057], ["O", 0.9837, 0.6522, 0.7031], ["Sr", 0.8669, 0.3412, 0.7239], ["O", 0.2443, 0.6406, 0.8341], ["Ho", 0.2051, 0.8159, 0.7042], ["O", 0.3639, 0.553, 0.7898], ["O", 0.4777, 0.5732, 0.8525], ["Sr", 0.4436, 0.1904, 0.6647], ["O", 0.0011, 0.034, 0.5838], ["N", 0.5546, 0.0939, 0.6309], ["Ho", 0.5612, 0.0833, 0.7767], ["O", 0.2805, 0.0388, 0.6982], ["O", 0.1814, 0.4488, 0.9052], ["O", 0.4557, 0.8885, 0.7978], ["O", 0.1682, 0.9102, 0.9675], ["Ho", 0.9478, 0.6587, 0.7481], ["Sr", 0.2285, 0.6794, 0.7813], ["Ho", 0.001, 0.656, 0.608], ["O", 0.7548, 0.1506, 0.7568], ["Ho", 0.4795, 0.8552, 0.9425], ["O", 0.0903, 0.4519, 0.7564], ["Sr", 0.1627, 0.1778, 0.7003], ["Ho", 0.339, 0.8706, 0.8344], ["Sr", 0.1241, 0.5385, 0.6603], ["Ho", 0.9338, 0.1228, 0.8318], ["Ho", 0.6456, 0.212, 0.8479]]}, "definitions": "The barrier for holes is the channel's valence edge less the insulator's, and that for electrons is the insulator's conduction edge less the channel's. By our own rule, the glass's valence edge passes over one filled level for every 20 anions, which in oxides usually puts it 0.2 to 0.7 eV under the highest, and with nitrogen can put it further. Its conduction edge passes over up to as many empty levels that are spread over fewer than ten atoms.", "run_times": ["r²SCAN and HSE06 on the channel's crystal in our DFT code (4 atoms): 11 s on 16 vCPUs (Intel Xeon).", "melt, quench and vibrations of the glass with PET-MAD, 6 runs (101 atoms): 872 to 2,084 s each on 4 vCPUs (AMD EPYC, Intel Xeon).", "r²SCAN relaxation of the glass in our DFT code, 6 runs (101 atoms): 338 to 835 s each on 16 vCPUs (AMD EPYC, Intel Xeon).", "levels of the glass in our DFT code, once with HSE06 and twice with dielectric-dependent PBE0, 6 runs (101 atoms): 311 to 2,455 s each on 16 vCPUs (AMD EPYC, Intel Xeon).", "melt and quench of the insulator on the channel with PET-MAD, 10 runs (282 atoms): 1,030 to 6,044 s each on 16 vCPUs (AMD EPYC, Intel Xeon).", "r²SCAN relaxation of the stack in our DFT code, 10 runs (372 atoms): 423 to 3,792 s each on 16 vCPUs (AMD EPYC, Intel Xeon)."]}